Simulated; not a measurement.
{"formula": "Cs3RbMn2Cl8", "space_group": "P-3m1", "property": "effective masses", "method": {"name": "r²SCAN+U+rVV10 without spin–orbit coupling or phonons, as the bare bands' conductivity masses, averaged over each edge's carriers at 300 K", "program": "The DFT code and BoltzTraP2 26.3.1"}, "notes": ["A carrier's mass is the harmonic mean over directions.", "The distance to the next band is the least at one k-point, among the states within 0.1 eV of the edge.", "Spin–orbit coupling splits a degenerate valence top, and can make the holes' density-of-states mass lighter.", "The moments are held in their order, which a real crystal may have lost at 300 K. Another order, even of nearly the same energy, can halve or double a heavy mass.", "Values are capped at 50 mₑ. A heavier mass is only rough, and the interpolation's noise can make it far too light.", "These masses can depend strongly on the U, and with the same U two codes differed by a quarter in one of our tests. Real carriers in such a crystal may hop as small polarons, which are left out.", "The remaining notes are on the crystal's structure and ground state.", "In our tests on five chlorides and bromides, the gap in r²SCAN with a U was up to 1.5 eV too narrow.", "r²SCAN+U+rVV10 can choose the wrong magnetic order, or give one to a crystal that really has none."], "caution": "Some of these results are doubtful; see the notes after them.", "values": {"electron_mass_mₑ": 0.53, "electron_masses_by_direction_mₑ": {"in the ab plane": 0.51, "along c": 0.57}, "electron_density_of_states_mass_mₑ": 0.52, "effective_density_of_conduction_states_at_300_K_per_cm3": 9.3e+18, "conduction_bottom_at": "Γ", "distance_to_the_next_conduction_band_of_its_spin_eV": 0.48, "hole_mass_mₑ": 11, "hole_masses_by_direction_mₑ": {"in the ab plane": 7.2, "along c": "over 50"}, "hole_density_of_states_mass_mₑ": 13, "effective_density_of_valence_states_at_300_K_per_cm3": 1.2e+21, "valence_top_at": "A", "distance_to_the_next_valence_band_of_its_spin_eV": 0.0}, "structure": {"cell": {"a": 7.574, "c": 9.84}, "sites": [["Cs", "1a", 0, 0, 0], ["Cs", "2d", "1/3", "2/3", 0.3829], ["Rb", "1b", 0, 0, 0.5], ["Mn", "2d", "1/3", "2/3", 0.8165], ["Cl", "2d", "1/3", "2/3", 0.0508], ["Cl", "6i", 0.1723, 0.8277, 0.7076]], "relaxed_in": "r²SCAN+U+rVV10 (U = 1.7 eV on Mn)", "starting_structure": "a calculated one from the Alexandria database"}, "ground_state": {"method": "r²SCAN+U+rVV10", "program": "dft", "energy_above_hull_meV_per_atom": 82, "magnetic_order": "antiferromagnetic", "kind_of_order_is_decided_in_this_method": false}, "notes_on_the_results": {"notes": ["The valence band comes within 0.02 eV of its top at Γ too.", "Holes, whose edge lies at A: 7.17 mₑ in the ab plane and 1900 along c, with a harmonic mean of 10.7. Their band comes within 0.02 eV of that edge at Γ, where the gap counts as direct. Their density-of-states mass, with all bands and valleys, is 13.1 mₑ. Two bands of one spin meet at the edge, to within 5 meV.", "The remaining notes are on the crystal's structure and ground state.", "The magnetic order is undecided, since the lowest states are too close to rank with confidence.", "The gap depends on the order: in r²SCAN+U+rVV10 and on the same k-points, another state, with a net moment of 10.0 μB per formula unit, has a gap that is 0.06 eV narrower."], "on_the_method": {"known_error": "We have no test on magnets or on bands as narrow as its holes', whose masses depend strongly on the functional and the U, and whose real carriers often hop as small polarons."}}, "run_times": {"this_property": ["r²SCAN+U+rVV10 single point with band energies, 5 runs (14 atoms, 100 k-points, spin-polarised): from 21 s (bands at 84 k-points) to 2.5 min (bands at 320 k-points) on 16 vCPUs, summing to 5.1 min.", "BoltzTraP2, band interpolation and Boltzmann transport (14 atoms, 8 bands, 133 irreducible k-points): 4 s on 4 vCPUs (AMD EPYC).", "Together these used 82 vCPU-minutes."]}}